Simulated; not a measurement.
{"formula": "C16H12BrN3S", "space_group": "P-1", "property": "Bader charges", "method": {"name": "r²SCAN+rVV10, with Bader's analysis of an all-electron density by linearised augmented plane waves (LAPW), on the structure that was relaxed by PAW", "program": "dft", "known_error": "We give no figure for the error by LAPW, which is used since the crystal has a C–C bond under 1.3 Å. How the electrons of a short C–C bond, triple or double, are divided between its two carbons is sensitive to the method and the basis, so those carbons' own charges are less sure than an element's mean."}, "notes": ["Sites are numbered by element in the order of the structure's list, and are given only where an element's atoms differ by 0.05 e or more.", "A Bader charge is not an oxidation state: in a salt it's usually smaller, and in an alloy it also counts how the atoms share the space.", "Our own script averages the atoms' charges, and gives any maximum of the density on a bond between two like atoms of a non-metal or metalloid to those atoms."], "caution": "The crystal's structure or ground state is in some doubt; see the notes after the results.", "values": {"mean_charges_e": {"C": 0.14, "H": 0.03, "N": -1.29, "S": 1.44, "Br": -0.07}, "charges_of_unlike_sites_e": {"C1": 0.4, "C2": -0.03, "C3": 0.01, "C4": 0.48, "C5": 0.1, "C6": -0.21, "C7": 0.0, "C8": 0.4, "C9": 0.02, "C10": -0.11, "C11": -0.02, "C12": 0.11, "C13": 0.01, "C14": -0.08, "C15": 0.56, "C16": 0.56, "H1": 0.02, "H2": 0.02, "H3": 0.03, "H4": 0.01, "H5": 0.01, "H6": 0.01, "H7": 0.05, "H8": 0.01, "H9": 0.07, "H10": 0.02, "H11": 0.03, "H12": 0.02, "N1": -1.23, "N2": -1.32, "N3": -1.32}, "mean_basin_volumes_Å3": {"C": 10.2, "H": 6.7, "N": 14.7, "S": 21.0, "Br": 33.3}}, "structure": {"cell": {"a": 6.809, "b": 8.16, "c": 13.614, "alpha": 100.6, "beta": 103.7, "gamma": 102.98}, "sites": [["C", "2i", 0.0841, 0.2804, 0.0607], ["C", "2i", 0.104, 0.0712, 0.2047], ["C", "2i", 0.1155, 0.9681, 0.2744], ["C", "2i", 0.1715, 0.2543, 0.2401], ["C", "2i", 0.1971, 0.0405, 0.3827], ["C", "2i", 0.215, 0.939, 0.4555], ["C", "2i", 0.2213, 0.5983, 0.5879], ["C", "2i", 0.2261, 0.5448, 0.2114], ["C", "2i", 0.2383, 0.5124, 0.669], ["C", "2i", 0.2375, 0.8612, 0.5237], ["C", "2i", 0.2522, 0.3272, 0.349], ["C", "2i", 0.2627, 0.7774, 0.6049], ["C", "2i", 0.2649, 0.2228, 0.4177], ["C", "2i", 0.3037, 0.6049, 0.7715], ["C", "2i", 0.3349, 0.8748, 0.7118], ["C", "2i", 0.3564, 0.7876, 0.7951], ["H", "2i", 0.0774, 0.8046, 0.9623], ["H", "2i", 0.0406, 0.0098, 0.122], ["H", "2i", 0.0589, 0.8282, 0.2449], ["H", "2i", 0.0846, 0.3833, 0.0201], ["H", "2i", 0.1394, 0.586, 0.2651], ["H", "2i", 0.1861, 0.2051, 0.0353], ["H", "2i", 0.1717, 0.5201, 0.5084], ["H", "2i", 0.1946, 0.604, 0.1462], ["H", "2i", 0.1984, 0.3716, 0.6495], ["H", "2i", 0.3093, 0.4667, 0.3792], ["H", "2i", 0.3315, 0.281, 0.5008], ["H", "2i", 0.3945, 0.5947, 0.2529], ["N", "2i", 0.1598, 0.3577, 0.172], ["N", "2i", 0.3907, 0.0477, 0.7469], ["N", "2i", 0.428, 0.8963, 0.8905], ["S", "2i", 0.4622, 0.0902, 0.8726], ["Br", "2i", 0.3293, 0.4949, 0.8824]], "relaxed_in": "r²SCAN+rVV10", "starting_structure": "a measured one from the Crystallography Open Database"}, "ground_state": {"method": "r²SCAN+rVV10", "program": "dft", "energy_above_hull_meV_per_atom": 326, "magnetic_order": "none"}, "notes_on_the_results": {"notes": ["The remaining notes are on the crystal's structure and ground state.", "In our tests on crystals of molecules, so narrow a gap in r²SCAN+rVV10 was typically 25 to 40% narrower than HSE06's, which may itself be too narrow."]}, "run_times": {"this_property": ["r²SCAN+rVV10 all-electron LAPW single point with Bader charges (66 atoms, 72 k-points): 16 min on 16 vCPUs (Intel Xeon)."]}}